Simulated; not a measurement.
{"formula": "Zr2CuAu3Al2", "space_group": "P3m1", "property": "plasma frequency and Fermi velocity", "method": {"name": "r²SCAN", "program": "The DFT code and BoltzTraP2 26.3.1", "known_error": "In our tests on 28 metals, its plasma frequencies missed the measured ones by 13% in the median and were mostly too high, most of all in the magnets Fe and FeSn, at 1.7 and 2.6 times the measured."}, "notes": ["BoltzTraP2 interpolated the bands from 192 irreducible k-points. The sums over the Fermi surface are at 300 K, without spin–orbit coupling. The plasma frequency is Drude's, unscreened. All electrons are taken to have one mean free path λ, which isn't calculated. Correlations that make electrons heavier are left out."], "structure": {"cell": {"a": 4.371, "c": 8.566}, "sites": [["Zr", "1a", 0, 0, 0], ["Zr", "1b", "1/3", "2/3", 0.4883], ["Cu", "1a", 0, 0, 0.3305], ["Au", "1a", 0, 0, 0.6442], ["Au", "1b", "1/3", "2/3", 0.1634], ["Au", "1b", "1/3", "2/3", 0.8343], ["Al", "1c", "2/3", "1/3", 0.263], ["Al", "1c", "2/3", "1/3", 0.7408]], "relaxed_in": "r²SCAN", "starting_structure": "a calculated one from the Open Quantum Materials Database"}, "values": {"plasma_frequency_eV": 3.23, "rms_fermi_velocity_1e5_m_per_s": 3.71, "resistivity_times_mean_free_path_1e-16_ohm_m2": 19.4, "lowest_plasma_frequency_eV": 2.44, "highest_plasma_frequency_eV": 3.56, "resistivity_times_mean_free_path_along_best_axis_1e-16_ohm_m2": 18.2, "resistivity_times_mean_free_path_along_worst_axis_1e-16_ohm_m2": 22.5}, "ground_state": {"method": "r²SCAN", "program": "dft", "energy_above_hull_meV_per_atom": 24, "magnetic_order": "none"}, "notes_on_the_results": {"notes": ["The plasma frequency is 3.56 eV in the ab plane and 2.44 along c, with a root mean square of 3.23. On their own k-mesh, these sums have 0.51 states per eV and atom at the Fermi level.", "The resistivity times λ is 18.2 × 10⁻¹⁶ Ω m² in the ab plane and 22.5 along c, with a harmonic mean of 19.4."]}, "run_times": {"this_property": ["r²SCAN single point with band energies (8 atoms, 405 k-points, bands at 69 k-points): 20 s on 4 vCPUs (AMD EPYC).", "r²SCAN single point with band energies, 2 runs (8 atoms, 405 k-points): 13 s (bands at 192 k-points) and 21 s (bands at 320 k-points) on 16 vCPUs (AMD EPYC).", "BoltzTraP2, band interpolation and Boltzmann transport, 2 runs (8 atoms, 6 bands): 4 s (69 irreducible k-points) and 4 s (192 irreducible k-points) on 4 vCPUs (Intel Xeon).", "Together these used 11 vCPU-minutes."]}}